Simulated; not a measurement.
{"formula": "Y2Mn2GeSiC", "space_group": "Cm", "property": "magnetocrystalline anisotropy and orbital moments", "method": {"name": "r²SCAN with spin–orbit coupling, in the projected form, by second variation, summed by tetrahedra, without the spins' canting", "program": "dft", "known_error": "On 20 ferromagnetic metals in our tests, given their measured structures and orders, it had the measured easy direction for 16 and the anisotropy constant within a factor of two for 10, but another order can reverse its sign. r²SCAN has no unique form for spins that can tilt. On 60 random magnets with small cells, in the DFT code but with smearing, older PAW data and coarser k-meshes, the spin–orbit part in its multicollinear form, which we trust less, differed from the projected form's by a median of 21%, and had the other sign for 6."}, "notes": ["These values belong to the calculated collinear order, which may well not be the real one, and another order would have others.", "The anisotropy is for 0 K, and includes the dipolar energy. We haven't tested the orbital moments against measurements.", "The remaining notes are on the crystal's structure and ground state.", "r²SCAN can give a metal moments that are too large, or that the real one lacks, and can choose the wrong order."], "structure": {"cell": {"a": 10.914, "b": 3.882, "c": 7.019, "beta": 127.49}, "sites": [["Y", "2a", 0, 0, 0], ["Y", "2a", 0.1318, 0, 0.5764], ["Mn", "2a", 0.3636, 0, 0.1991], ["Mn", "2a", 0.7651, 0, 0.3668], ["Ge", "2a", 0.4249, 0, 0.6135], ["Si", "2a", 0.7113, 0, 0.9688], ["C", "2a", 0.565, 0, 0.2863]], "relaxed_in": "r²SCAN", "starting_structure": "a calculated one from the Open Quantum Materials Database"}, "values": {"anisotropy_constant_MJ_per_m3": 0.11, "anisotropy_energy_meV_per_magnetic_atom": 0.042, "easy_axis": "b", "hard_axis": "[1 0 0.47]", "direction_is_clear_of_the_k_point_error": true, "orbital_moments_μB": {"spins along b": {"Mn1": 0.008, "Mn2": 0.008}, "spins along [0.24 0 1]": {"Mn1": 0.006, "Mn2": 0.008}}}, "ground_state": {"method": "r²SCAN", "program": "dft", "energy_above_hull_meV_per_atom": 2, "magnetic_order": "ferrimagnetic"}, "notes_on_the_results": {"notes": ["In the calculated order, spins are opposed in all of the Mn1–Mn2 pairs at 2.80 Å and in all at 3.78 Å. An element's sites are numbered as they come in the structure. The real crystal's pattern can be another.", "Spin–orbit coupling is added to the collinear state by second variation. In r²SCAN the spin moments within atomic spheres are Mn1 −2.54, Mn2 2.62 μB.", "The easiest direction is b. Spins along [0.24 0 1] cost 0.042 meV per magnetic atom more, and along [1 0 0.47], the hardest, 0.100. The barrier between the first two is K = 0.113 MJ/m³, to within about 0.036 from the k-points and how they are summed.", "In meV per magnetic atom, the energy along [0.24 0 1] less that along b is made of +0.0304 from spin–orbit coupling in second variation with smearing, +0.0085 from removing the smearing and +0.0027 from the dipolar fields between the atoms (without a sample's shape). Half the change in each element's spin–orbit energy is Y −0.0012, Mn +0.0262, Ge +0.0030, Si +0.0009, C −0.0006. That splits what two elements cause together equally between them, and would add up to the first part if second order were exact.", "Orbital moments are means over a site's atoms, projected on orthogonalised (Löwdin) atomic orbitals, in second variation, and positive where parallel to the atom's spin.", "The dipolar part is summed over the spin density of the run without spin–orbit coupling. It leaves out each atom's field on itself, taking an atom to be all the points that lie nearest to it. With touching spheres as the atoms, it would be +0.0059 meV per magnetic atom, in place of +0.0027.", "In its projected form, r²SCAN sees the spin density only along the direction that is being tested, so a tilt of the spins away from that direction has no exchange field. Symmetry lets the spins cant when they lie along some of these directions. The projected form leaves out the energy of that canting, which can exceed the whole anisotropy, and reverse its sign.", "The finest k-mesh has 2,880 points. The directions' energies are summed on it by tetrahedra, which have no smearing but converge more slowly with the k-mesh. The density, the spin and orbital moments and the elements' shares have a Gaussian smearing of 0.1 eV. The PAW data and the cutoff, of 528 eV, are the defaults of the DFT code."]}, "run_times": {"this_property": ["r²SCAN single point (7 atoms, 360 k-points, spin-polarised): 50 s on 4 vCPUs (Intel Xeon).", "NumPy and SciPy, dipolar sum over the spin density: 7 s on 4 vCPUs (Intel Xeon).", "r²SCAN single point with force-theorem magnetic anisotropy, continued from the converged state (7 atoms, 360 k-points, 2,880-point k-mesh for the non-self-consistent bands, spin-polarised): 8.8 min on 4 vCPUs (Intel Xeon).", "Together these used 39 vCPU-minutes."]}}